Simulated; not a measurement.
{"formula": "Pd3Te2", "space_group": "Cmcm", "property": "pair of antisites", "of": {"defect": "Pd and Te on each other's sites", "charge": 0}, "method": {"name": "r²SCAN supercell, relaxed in a fixed cell", "program": "dft", "known_error": "It wasn't checked against measurement; in seven tests a larger cell changed it by up to 0.34 eV, and may change it by more where the two atoms aren't neighbours or leave their sites."}, "notes": ["Two nearby atoms of unlike elements, from among Pd and Te, were exchanged in a supercell of 60 atoms that repeats every 11.7 Å, and all atoms were relaxed in the fixed cell.", "An element's sites are numbered in the order in which the structure lists them.", "The values leave out spin–orbit coupling.", "The remaining notes are on the crystal's structure and ground state.", "A real form can lie above another if it is made at high pressure or temperature. DFT can also misrank two forms, as r²SCAN puts rutile above anatase, and hcp Co above bcc."], "values": {"energy_to_exchange_two_nearby_atoms_eV": 2.34}, "structure": {"cell": {"a": 3.895, "b": 12.776, "c": 7.969}, "sites": [["Pd", "4c", 0, 0.4666, 0.25], ["Pd", "8f", 0, 0.3371, 0.5684], ["Te", "4a", 0, 0, 0], ["Te", "4c", 0, 0.2587, 0.25]], "relaxed_in": "r²SCAN", "starting_structure": "a calculated one from the Materials Project"}, "ground_state": {"method": "r²SCAN", "program": "dft", "energy_above_hull_meV_per_atom": 63, "magnetic_order": "none"}, "notes_on_the_results": {"notes": ["The cheapest pair that stays exchanged is Pd1–Te1 (6.29 Å), whose exchange takes 2.34 eV.", "The mean distance to the atoms that were nearest to each site goes from 2.82 to 3.08 Å with Te on Pd1's site (2 Pd and 5 Te, which end at 2.85 to 3.37 Å) and from 2.86 to 2.88 Å with Pd on Te1's site (8 Pd, which end at 2.76 to 3.02 Å). The only distance that shortens by 0.4 Å or more, to under 3.6 Å, is Pd–Te, from 3.86 to 2.70 Å. One Te atom moves by 0.9 Å.", "A learned potential (PET-OMat) gave DFT its first guesses, and found no other low minimum by pushing the atoms around this pair, leaving aside any in which it goes back. Also relaxed: another Pd1–Te1 (6.29 Å), at the same energy; Pd1–Te1 (6.19 Å), 0.08 eV higher; Pd1–Te1 (6.30 Å), 0.14 eV higher; Pd2–Te1 (4.47 Å), 0.48 eV higher; Pd2–Te1 (4.34 Å), 0.52 eV higher; Pd1–Te2 (4.71 Å), 0.86 eV higher; Pd1–Te2 (4.21 Å), 0.96 eV higher. Part of that comparison is only on the relaxation's coarser k-points. Pd2–Te2 (2.72 Å), Pd2–Te1 (2.90 Å), Pd1–Te2 (2.66 Å), Pd2–Te2 (2.73 Å) and Pd1–Te1 (2.82 Å) don't count, since on relaxing one of the two atoms goes back to its own site. Further pairs were relaxed only with that potential, which puts Pd2–Te2 (5.36 Å) and Pd2–Te2 (4.76 Å) higher, though it can misrank them.", "The remaining notes are on the crystal's structure and ground state.", "The crystal lies 63 meV per atom above another structure of this formula, one from OQMD in space group R32."]}, "run_times": {"this_property": ["The learned potential PET-OMat, relaxations of a supercell with an antisite pair, 2 runs (60 atoms): 38 s (10 defect positions) and 86 s (5 defect positions) on 16 vCPUs (AMD EPYC).", "r²SCAN relaxation in a fixed cell, 13 runs (60 atoms, 16 k-points): from 76 s (5 steps) to 7.6 min (23 steps) on 16 vCPUs, summing to 45 min.", "r²SCAN single point, 28 runs: from 13 s (10 atoms, 750 k-points) to 8.0 min (60 atoms, 5×5×5 k-mesh) on 16 vCPUs, summing to 74 min.", "r²SCAN single point (10 atoms, 96 k-points): 10 s on 4 vCPUs (AMD EPYC).", "Together these used 32 vCPU-hours.", "Its runs, timed or not, include those on the perfect crystal."]}}